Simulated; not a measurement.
{"series": "Al0.75Sc0.25N with n B on cation sites, in a cell of 48 formula units, as a film at -3% strain", "what_changes": "the number n", "about": "These values are gathered from the members' own records, and the series may have further members that aren't given here. A pair of members is compared in the methods that have both. The methods disagree on it if two put it in opposite orders, each by more than any stated margin, and it's otherwise too close to tell if one is within that margin. Signs are counted likewise. A percentage is null where the mean size is within the margin. Agreement between methods doesn't show that they're right.", "quantities": [{"quantity": "the wurtzite phase's gap, in eV", "methods_and_checks": ["DFT, from structures that the learned potential PET-MAD proposed. Each semilocal functional has its own relaxations, and any other method is a single point on those of r²SCAN+rVV10. A film is a bulk cell, strained from its own composition's stress-free wurtzite phase. The gap counts a defect's level. The nearest checks against measurements follow. The HSE06 gap, against AlScN, AlBN, AlYN and ZnMgO films: 12% off on 13 values (mark 10%); the changes are 39% off; 7 of 8 go the right way. This missed our marks."], "members": [{"member": "n = 0 (Al36Sc12N48)", "r²SCAN+rVV10": 4.05, "r²SCAN": 4.07, "PBEsol": 3.61, "LDA": 3.59, "HSE06": 4.96}, {"member": "n = 4 (Al32Sc12B4N48)", "r²SCAN+rVV10": 2.83, "r²SCAN": 2.84, "PBEsol": 2.46, "LDA": 2.46, "HSE06": 3.63}], "agreement": {"margin": 0.03, "all methods": {"on_each_member's_sign": {"agree": 2, "disagree": 0}, "on_each_pair's_order": {"agree": 1, "disagree": 0}}, "r²SCAN against r²SCAN+rVV10": {"on_each_member's_sign": {"agree": 2, "disagree": 0}, "on_each_pair's_order": {"agree": 1, "disagree": 0}, "mean_difference": 0.015, "mean_absolute_difference_as_percent_of_the_mean_size": 0.4, "mean_absolute_difference_in_changes_between_members_as_percent_of_their_mean_size": 0.8}, "PBEsol against r²SCAN+rVV10": {"on_each_member's_sign": {"agree": 2, "disagree": 0}, "on_each_pair's_order": {"agree": 1, "disagree": 0}, "mean_difference": -0.405, "mean_absolute_difference_as_percent_of_the_mean_size": 11.8, "mean_absolute_difference_in_changes_between_members_as_percent_of_their_mean_size": 5.7}, "LDA against r²SCAN+rVV10": {"on_each_member's_sign": {"agree": 2, "disagree": 0}, "on_each_pair's_order": {"agree": 1, "disagree": 0}, "mean_difference": -0.415, "mean_absolute_difference_as_percent_of_the_mean_size": 12.1, "mean_absolute_difference_in_changes_between_members_as_percent_of_their_mean_size": 7.4}, "HSE06 against r²SCAN+rVV10": {"on_each_member's_sign": {"agree": 2, "disagree": 0}, "on_each_pair's_order": {"agree": 1, "disagree": 0}, "mean_difference": 0.855, "mean_absolute_difference_as_percent_of_the_mean_size": 24.9, "mean_absolute_difference_in_changes_between_members_as_percent_of_their_mean_size": 9.0}}}, {"quantity": "the barrier to uniform reversal by the layered hexagonal structure, in meV per formula unit", "methods_and_checks": ["DFT, from structures that the learned potential PET-MAD proposed. Each semilocal functional has its own relaxations, and any other method is a single point on those of r²SCAN+rVV10. A film is a bulk cell, strained from its own composition's stress-free wurtzite phase. A barrier is its top over the starting state, so it leaves out the larger climb from any lower structure on the way. Barriers have no measured values. The nearest checks against measurements follow, for r²SCAN+rVV10. The steepest slope of a uniform reversal's energy against its polarisation, in stress-free cells, against alloy films' coercive fields: 4.0 times as large on 9 values (mark 50%). This missed our marks. In clamped AlScN it's 6 times. Films switch by nuclei and moving walls. That slope's relative changes, against those of coercive fields: the changes are 39% off; 12 of 14 go the right way. This met our marks."], "members": [{"member": "n = 0 (Al36Sc12N48)", "r²SCAN+rVV10": 529.9, "r²SCAN": 534.4, "PBEsol": 482.7, "LDA": 488.7, "HSE06": 523.5}, {"member": "n = 4 (Al32Sc12B4N48)", "r²SCAN+rVV10": 344.3, "r²SCAN": 346.6, "PBEsol": 313.7, "LDA": 318.2, "HSE06": 339.9}], "agreement": {"margin": 2.0, "all methods": {"on_each_member's_sign": {"agree": 2, "disagree": 0}, "on_each_pair's_order": {"agree": 1, "disagree": 0}}, "r²SCAN against r²SCAN+rVV10": {"on_each_member's_sign": {"agree": 2, "disagree": 0}, "on_each_pair's_order": {"agree": 1, "disagree": 0}, "mean_difference": 3.4, "mean_absolute_difference_as_percent_of_the_mean_size": 0.8, "mean_absolute_difference_in_changes_between_members_as_percent_of_their_mean_size": 1.2}, "PBEsol against r²SCAN+rVV10": {"on_each_member's_sign": {"agree": 2, "disagree": 0}, "on_each_pair's_order": {"agree": 1, "disagree": 0}, "mean_difference": -38.9, "mean_absolute_difference_as_percent_of_the_mean_size": 8.9, "mean_absolute_difference_in_changes_between_members_as_percent_of_their_mean_size": 8.9}, "LDA against r²SCAN+rVV10": {"on_each_member's_sign": {"agree": 2, "disagree": 0}, "on_each_pair's_order": {"agree": 1, "disagree": 0}, "mean_difference": -33.7, "mean_absolute_difference_as_percent_of_the_mean_size": 7.7, "mean_absolute_difference_in_changes_between_members_as_percent_of_their_mean_size": 8.1}, "HSE06 against r²SCAN+rVV10": {"on_each_member's_sign": {"agree": 2, "disagree": 0}, "on_each_pair's_order": {"agree": 1, "disagree": 0}, "mean_difference": -5.4, "mean_absolute_difference_as_percent_of_the_mean_size": 1.2, "mean_absolute_difference_in_changes_between_members_as_percent_of_their_mean_size": 1.1}}}, {"quantity": "the barrier on the lowest free path found, in meV per formula unit", "methods_and_checks": ["DFT, from structures that the learned potential PET-MAD proposed. Each semilocal functional has its own relaxations, and any other method is a single point on those of r²SCAN+rVV10. A film is a bulk cell, strained from its own composition's stress-free wurtzite phase. A barrier is its top over the starting state, so it leaves out the larger climb from any lower structure on the way. On a free path the rows of atoms needn't reverse in step, so its barrier depends on the cell's size. The main method is r²SCAN+rVV10. The other methods have only the saddle that is highest in the main one. Barriers have no measured values. The nearest checks against measurements follow, for r²SCAN+rVV10. The steepest slope of a uniform reversal's energy against its polarisation, in stress-free cells, against alloy films' coercive fields: 4.0 times as large on 9 values (mark 50%). This missed our marks. In clamped AlScN it's 6 times. Films switch by nuclei and moving walls. That slope's relative changes, against those of coercive fields: the changes are 39% off; 12 of 14 go the right way. This met our marks."], "members": [{"member": "n = 0 (Al36Sc12N48)", "r²SCAN+rVV10": 86.6, "r²SCAN": 81.6, "PBEsol": 83.7, "LDA": 88.0, "HSE06": 80.4}, {"member": "n = 4 (Al32Sc12B4N48)", "r²SCAN+rVV10": 55.5, "r²SCAN": 55.2, "PBEsol": 45.4, "LDA": 44.4, "HSE06": 49.3}], "agreement": {"margin": 2.0, "all methods": {"on_each_member's_sign": {"agree": 2, "disagree": 0}, "on_each_pair's_order": {"agree": 1, "disagree": 0}}, "r²SCAN against r²SCAN+rVV10": {"on_each_member's_sign": {"agree": 2, "disagree": 0}, "on_each_pair's_order": {"agree": 1, "disagree": 0}, "mean_difference": -2.65, "mean_absolute_difference_as_percent_of_the_mean_size": 3.7, "mean_absolute_difference_in_changes_between_members_as_percent_of_their_mean_size": 15.1}, "PBEsol against r²SCAN+rVV10": {"on_each_member's_sign": {"agree": 2, "disagree": 0}, "on_each_pair's_order": {"agree": 1, "disagree": 0}, "mean_difference": -6.5, "mean_absolute_difference_as_percent_of_the_mean_size": 9.1, "mean_absolute_difference_in_changes_between_members_as_percent_of_their_mean_size": 23.2}, "LDA against r²SCAN+rVV10": {"on_each_member's_sign": {"agree": 2, "disagree": 0}, "on_each_pair's_order": {"agree": 1, "disagree": 0}, "mean_difference": -4.85, "mean_absolute_difference_as_percent_of_the_mean_size": 8.8, "mean_absolute_difference_in_changes_between_members_as_percent_of_their_mean_size": 40.2}, "HSE06 against r²SCAN+rVV10": {"on_each_member's_sign": {"agree": 2, "disagree": 0}, "on_each_pair's_order": {"agree": 1, "disagree": 0}, "mean_difference": -6.2, "mean_absolute_difference_as_percent_of_the_mean_size": 8.7, "mean_absolute_difference_in_changes_between_members_as_percent_of_their_mean_size": 0.0}}}, {"quantity": "the polarisation that reverses by the layered hexagonal structure, in μC/cm²", "methods_and_checks": ["DFT, from structures that the learned potential PET-MAD proposed. Each semilocal functional has its own relaxations, and any other method is a single point on those of r²SCAN+rVV10. A film is a bulk cell, strained from its own composition's stress-free wurtzite phase. The nearest checks against measurements follow, for r²SCAN+rVV10. The polarisation, against the remanent one of AlScN, AlBN, AlYN, AlGdN, GaScN and ZnMgO films: 7% off on 15 values (mark 10%); the changes are 37% off; 6 of 6 go the right way. This met our marks."], "members": [{"member": "n = 0 (Al36Sc12N48)", "r²SCAN+rVV10": 134.4, "r²SCAN": 134.2, "PBEsol": 133.7, "LDA": 135.6}, {"member": "n = 4 (Al32Sc12B4N48)", "r²SCAN+rVV10": 137.0, "r²SCAN": 136.9, "PBEsol": 136.3, "LDA": 138.1}], "agreement": {"margin": 0.3, "all methods": {"on_each_member's_sign": {"agree": 2, "disagree": 0}, "on_each_pair's_order": {"agree": 1, "disagree": 0}}, "r²SCAN against r²SCAN+rVV10": {"on_each_member's_sign": {"agree": 2, "disagree": 0}, "on_each_pair's_order": {"agree": 1, "disagree": 0}, "mean_difference": -0.15, "mean_absolute_difference_as_percent_of_the_mean_size": 0.1, "mean_absolute_difference_in_changes_between_members_as_percent_of_their_mean_size": 3.8}, "PBEsol against r²SCAN+rVV10": {"on_each_member's_sign": {"agree": 2, "disagree": 0}, "on_each_pair's_order": {"agree": 1, "disagree": 0}, "mean_difference": -0.7, "mean_absolute_difference_as_percent_of_the_mean_size": 0.5, "mean_absolute_difference_in_changes_between_members_as_percent_of_their_mean_size": 0.0}, "LDA against r²SCAN+rVV10": {"on_each_member's_sign": {"agree": 2, "disagree": 0}, "on_each_pair's_order": {"agree": 1, "disagree": 0}, "mean_difference": 1.15, "mean_absolute_difference_as_percent_of_the_mean_size": 0.8, "mean_absolute_difference_in_changes_between_members_as_percent_of_their_mean_size": 3.8}}}]}